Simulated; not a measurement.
{"property": "capture of carriers at a defect's level", "host": "4H-SiC", "formula": "SiC", "space_group": "P6_3mc", "defect": "Mg on a site of Si next to Mg on a site of Si", "symbol": "Mg_Si–Mg_Si", "level": "(0/-1)", "lies_on": "the hexagonal site of Si and the quasi-cubic site of Si", "method": "Every value is calculated by DFT, and not measured, in our plane-wave PAW DFT code. Each is under its method's name: the screened hybrid HSE06; DD-r²SCAN, which is r²SCAN with a share of 1/ε∞ = 0.151 of unscreened exact exchange; the middle-range hybrid HISS; or plain r²SCAN, whose gap is too narrow. The cell has 160 sites, on r²SCAN's lattice, with a shifted 2×2×2 k-mesh and smooth cutoffs centred on 390 eV (HSE06, DD-r²SCAN, HISS and r²SCAN). Each charge's start came from a search of many sites, shapes and spins in r²SCAN and HSE06, on an earlier build. HSE06 relaxed those starts. To find two states that a downhill path joins, one charge's structure is then given the other charge and relaxed. Each method relaxed both states at those spins, and followed each along the line through the minima, with closed shells kept unpolarised. Lower electronic states were searched for at both minima's structures, and not at the other points. The points take a looser SCF tolerance than the default, which moved a test's energy by under 0.2 meV. Where the carrier leaves its orbital on the defect, the difference of the two curves is extended as a straight line. Levels have Kumagai and Oba's correction (Phys. Rev. B 89, 195205), and count from that method's own band edges. The ions beyond the cell are added, as a second vibration that a point charge displaces, to the relaxation energies, Huang–Rhys factors, light, barriers and cross-sections. Cross-sections follow Alkauskas, Yan and Van de Walle (Phys. Rev. B 90, 075202), on each method's anharmonic curves. All take HSE06's electron–phonon coupling with the bands within 26 meV of the edge, uncorrected for the cell's charge, and a point charge's Sommerfeld factor at HSE06's harmonic mean mass. That analysis is by our own code. There is no spin–orbit coupling, dispersion term, vibrational entropy or narrowing of the gap by vibrations.", "lab_check": {"result": "This kind missed most of the marks that were set before it was compared with measurements. Only its levels passed. The figures are HSE06's, mostly for Si, Ge and GaN, and no gate oxide or silicon nitride was checked.", "levels": "Passed in HSE06 and DD-r²SCAN, and missed in the other two. 55 of 57 were found, and missed by 0.13 eV on average (10% of the gap), and by up to 0.67. DD-r²SCAN's missed by 0.13, HISS's by 0.18 and r²SCAN's by 0.28. Differences within a host missed by 0.14 eV, which is 90% of their mean size, though those over 0.2 eV had the right sign in 93% of pairs. The only three in oxides (Ga₂O₃ and ZnO) were all about 0.4 eV too shallow (34 to 71% of their depth). HSE06's gaps of GaN and AlN are 8% too narrow, and the other hybrids' 5 to 16% too wide. Oxides' gaps may be further off.", "relaxation_energies": "Missed. 20 were too large by 0.17 eV on average (53% of the measured mean), as an offset and not a factor, and the other hybrids' were larger still. In GaN about 0.07 eV of that comes from how the measured ones are defined. Changes within a host were good to 28%, and those over 0.1 eV had the right sign in 96% of pairs. Ten phonon energies were 37% too low, largely as they leave out the ions beyond the cell.", "light": "Missed. All 16 energies were too low, by 0.45 eV on average (17%; DD-r²SCAN's missed by 12% and HISS's by 11%) and by up to 1.3 in ZnO, though changes over 0.2 eV within a host all had the right sign. Ten widths in GaN were within 11% on average, but their order was unreliable.", "cross_sections": "Missed badly. 30 of 44 got a value. The 16 that release under three times their relaxation energy were off by a median factor of 10, and by up to 10⁵. The other 14 were off by a median factor of about 6,000, and by up to 10¹⁰ or more, nearly all too low, as were all 7 at attractive centres.", "barriers": "Missed. The cross-sections' own had a value for only 11, which missed by 0.02 eV on average, or as much as their size. Of the 16 classical barriers on the curves, 8 were under 0.1 eV, and the rest were 0.12 to 2.3 eV. So a high barrier or a small cross-section here doesn't show that the real capture is slow."}, "known_error": "A random sample, of 69 levels of 25 defects, was repeated in HSE06 in a cell about twice as large, at one k-point. In gaps over 2 eV the levels moved by 0.3% of the gap on average, the relaxation energies by 1.5% of their mean and the barriers by 5% of theirs. In narrower gaps those were 1.3%, 7% and 27%, the last mostly in a few cases. Cross-sections typically moved under twofold, but at worst by over 10⁵ (in Ge). By the later, fuller set of those repeats, about one in nine distances between the minima, and one in seven Huang–Rhys factors, moved by 10% or more. Searching 26 crossings in all coordinates changed their barriers by about 20% of their mean, and lowered 5 by over 0.1 eV. In a small cell, VASP's HSE06 repeated 172 sums of the two relaxation energies to 0.3% of their mean in the wider gaps, and to 0.5% in the narrower. In one more it ended in another electronic state, and was 55% higher. A barrier that rests on an extended curve is rough. Searching 61 defects again, with three times the random moves, found a lower state at 7 of their 183 stable charges (4%).", "definitions": "Q is the mass-weighted distance along the straight line from the higher charge's minimum (x = 0) to the lower's (x = 1). A charge's relaxation energy is its energy at the other's structure above its own minimum. Its phonon energy is from the cell's curvature along Q about that minimum, and its Huang–Rhys factor counts the phonons in its relaxation. A barrier on the curves is the least classical energy at which the two states meet, with the carrier at its band's edge. Tunnelling or a crossing off the line can make a real activation energy far lower, and a repulsive centre's field adds to it. Marcus's is (released − λ)²/4λ, for the mean relaxation energy λ, where the two are within twofold. A capture is inverted if it releases more than the final charge's relaxation energy. Light's energies are vertical ones, between the level and that band's edge. They're given where they lie in the gap and both charges keep the carrier on the defect, and don't show that it glows. A width is at half height, for a Gaussian. It takes one vibration along the line for all those in the cell, and so is narrower than they would give wherever soft and stiff ones both take part. A cross-section is for direct capture by many phonons alone, into one final structure, and is the coefficient over √(3kT/m), with the density-of-states mass. It leaves out capture through excited or hydrogen-like states, other vibrations, Auger capture and light, so a real one can be far larger. The carrier is taken to be in its band, though many oxides trap holes by themselves. A host's atom between the sites, with an empty site beside it, has sometimes just swung aside by about 1 Å, with its bonds whole. A small v is a vacancy.", "notes_with_values_in_HSE06_unless_they_name_another_method": ["Some of these results are doubtful; see the notes after them."], "band_gap_eV": {"HSE06": 3.14, "DD-r²SCAN": 3.5, "HISS": 3.68, "r²SCAN": 2.61}, "level_above_valence_band_eV": {"HSE06": 0.75, "DD-r²SCAN": 0.9, "HISS": 1.01, "r²SCAN": 0.41}, "distance_between_the_minima_u½Å": {"HSE06": 0.71, "DD-r²SCAN": 0.74, "HISS": 0.83, "r²SCAN": 0.88}, "longest_move_of_an_atom_Å": {"HSE06": 0.06, "DD-r²SCAN": 0.07, "HISS": 0.08, "r²SCAN": 0.08}, "part_of_each_relaxation_energy_from_ions_beyond_the_cell_eV": 0.09, "states": [{"charge": 0, "net_spin_μB": 2, "structure_in_HSE06": "One Mg lies on a 4-fold site of Si, with 4 C at 2.08 to 2.13 Å. One Mg lies on a 4-fold site of Si, with 4 C at 2.05 to 2.18 Å. Those two atoms are 3.04 Å apart.", "relaxation_energy_eV": {"HSE06": 0.29, "DD-r²SCAN": 0.32, "HISS": 0.43, "r²SCAN": 0.21}, "phonon_energy_meV": {"HSE06": 59, "DD-r²SCAN": 61, "HISS": 64, "r²SCAN": 52}, "Huang_Rhys_factor": {"HSE06": 4.1, "DD-r²SCAN": 4.5, "HISS": 6.0, "r²SCAN": 3.0}}, {"charge": -1, "net_spin_μB": 3, "structure_in_HSE06": "One Mg lies on a 4-fold site of Si, with 4 C at 2.05 to 2.13 Å. One Mg lies on a 4-fold site of Si, with 4 C at 2.06 to 2.11 Å. Those two atoms are 3.08 Å apart.", "relaxation_energy_eV": {"HSE06": 0.31, "DD-r²SCAN": 0.35, "HISS": 0.45, "r²SCAN": 0.21}, "phonon_energy_meV": {"HSE06": 63, "DD-r²SCAN": 65, "HISS": 68, "r²SCAN": 49}, "Huang_Rhys_factor": {"HSE06": 4.2, "DD-r²SCAN": 4.7, "HISS": 6.0, "r²SCAN": 3.3}}], "electron_capture": {"reaction": "Mg_Si–Mg_Si(0) + e⁻ → Mg_Si–Mg_Si(-1)", "centre": "neutral", "energy_released_eV": {"HSE06": 2.39, "DD-r²SCAN": 2.6, "HISS": 2.67, "r²SCAN": 2.2}, "barrier_rests_on_an_extended_curve_in": "HSE06, DD-r²SCAN, HISS and r²SCAN", "barrier_on_the_curves_eV": {"HSE06": "over 2.5", "DD-r²SCAN": "over 2.5", "HISS": "over 2.5", "r²SCAN": "over 2.5"}, "Marcus's_barrier_eV": {"HSE06": "over 2.5", "DD-r²SCAN": "over 2.5", "HISS": "over 2.5", "r²SCAN": "over 2.5"}, "emitted_light_eV": {"HSE06": 2.08, "DD-r²SCAN": 2.26, "HISS": 2.22, "r²SCAN": 1.99}, "its_width_at_0_K_eV": {"HSE06": 0.35, "DD-r²SCAN": 0.38, "HISS": 0.43, "r²SCAN": 0.28}, "absorbed_light_that_frees_the_carrier_eV": {"HSE06": 2.67, "DD-r²SCAN": 2.92, "HISS": 3.1, "r²SCAN": 2.41}, "doubts_on_the_cross_section": "In HSE06 the capture releases over three times its relaxation energy, where one vibration gives far too little, and other routes usually take over.", "direct_multiphonon_cross_section_at_300_K_cm²": {"HSE06": "under 1e-24", "DD-r²SCAN": "under 1e-24", "HISS": "under 1e-24", "r²SCAN": "under 1e-24"}, "in_HSE06": {"coupling_eV_per_u½Å": 0.015, "coupling_taken_at": "Mg_Si–Mg_Si(-1)", "Sommerfeld_factor_at_300_K": 1.0}}, "hole_capture": {"reaction": "Mg_Si–Mg_Si(-1) + h⁺ → Mg_Si–Mg_Si(0)", "centre": "attractive", "energy_released_eV": {"HSE06": 0.75, "DD-r²SCAN": 0.9, "HISS": 1.01, "r²SCAN": 0.41}, "barrier_rests_on_an_extended_curve_in": "HSE06, DD-r²SCAN, HISS and r²SCAN", "barrier_on_the_curves_eV": {"r²SCAN": 0.09}, "Marcus's_barrier_eV": {"HSE06": 0.17, "DD-r²SCAN": 0.24, "HISS": 0.19, "r²SCAN": 0.05}, "emitted_light_eV": {"HSE06": 0.47, "DD-r²SCAN": 0.58, "HISS": 0.58, "r²SCAN": 0.2}, "its_width_at_0_K_eV": {"HSE06": 0.34, "DD-r²SCAN": 0.35, "HISS": 0.41}, "absorbed_light_that_frees_the_carrier_eV": {"HSE06": 1.06, "DD-r²SCAN": 1.25, "HISS": 1.46, "r²SCAN": 0.62}, "doubts_on_the_cross_section": "With the coupling at Mg_Si–Mg_Si(-1) instead, HSE06 gives 1.3e-15 cm². A value over 2.6e-14 cm² passes what s-wave scattering allows at 300 K, so it only shows that the capture is very fast.", "direct_multiphonon_cross_section_at_300_K_cm²": {"HSE06": 1.9e-14, "DD-r²SCAN": 5.8e-15, "HISS": 1.5e-14, "r²SCAN": 1.5e-13}, "its_range_among_the_hybrids_in_decades": 0.5, "in_HSE06": {"coupling_eV_per_u½Å": 0.1, "coupling_taken_at": "Mg_Si–Mg_Si(0)", "Sommerfeld_factor_at_300_K": 13.0, "coefficient_at_300_K_cm³_per_s": 1.7e-07, "cross_section_cm²": {"150 K": 3.1e-14, "450 K": 1.6e-14}, "its_activation_energy_near_300_K_eV": -0.01}}, "agreement_between_methods": {"the_level_lies": {"in the gap's lower half": "HSE06, DD-r²SCAN, HISS and r²SCAN"}, "the_lower_barrier_on_the_curves_is": {"the hole's": "HSE06, DD-r²SCAN, HISS and r²SCAN"}, "the_electron's_capture_is": {"inverted": "HSE06, DD-r²SCAN, HISS and r²SCAN"}, "the_hole's_capture_is": {"inverted": "HSE06, DD-r²SCAN, HISS and r²SCAN"}, "range_of_λ_among_the_hybrids_as_percent_of_its_mean": 39}, "atoms_in_HSE06": {"orbital_that_takes_the_carrier": "By Löwdin's projections at x = 0.5 and one k-point, which can make like atoms differ, it has 51% on C7 (mostly p) and 6% on C9 (mostly p), and 5% on the half of the atoms that is furthest from the defect.", "bonds_and_near_distances_that_change_most_Å_from_0_to_-1": ["C7–Mg2 2.183 → 2.084", "Si1–C7 1.879 → 1.836", "Si3–C7 1.854 → 1.815", "C7–Si2 1.852 → 1.814", "C3–Mg1 2.080 → 2.054", "C8–Si2 1.877 → 1.898"], "columns": "atom | place at x = 0, in Å from the defect's middle | move to x = 1, in Å | moments at x = 0 and 1, in μB | Bader charges likewise", "nearest_atoms": ["Mg1 | 0.00 0.85 1.26 | 0.00 0.01 0.01 | 0.17 0.16 | 1.60 1.61", "Mg2 | 0.00 -0.85 -1.26 | 0.00 -0.04 -0.01 | -0.02 0.05 | 1.63 1.63", "C1 | 1.72 0.06 -1.88 | 0.00 0.01 0.00 | -0.02 0.01 | -2.88 -2.90", "C2 | -1.73 0.06 -1.88 | 0.00 0.01 0.00 | -0.03 0.01 | -2.88 -2.90", "C3 | 0.00 -1.18 0.81 | 0.00 0.04 0.02 | 0.49 0.54 | -2.36 -2.38", "C4 | 0.00 0.85 3.38 | 0.00 0.01 0.00 | 0.25 0.20 | -2.66 -2.72", "C5 | -1.76 1.86 0.61 | 0.00 0.01 0.00 | 0.42 0.41 | -2.49 -2.49", "C6 | 1.76 1.87 0.62 | 0.00 0.01 0.00 | 0.42 0.41 | -2.49 -2.49", "C7 | 0.00 -2.95 -1.87 | 0.00 0.06 0.02 | -0.42 0.08 | -2.43 -2.83", "Si1 | 0.00 -2.71 -3.73 | 0.00 -0.01 0.05 | -0.03 0.01 | 2.85 2.86", "Si2 | 1.58 -3.60 -1.16 | -0.05 0.00 -0.03 | -0.03 0.01 | 2.87 2.88", "Si3 | -1.58 -3.61 -1.16 | 0.05 0.01 -0.03 | -0.03 0.01 | 2.87 2.88", "C8 | 1.56 -3.62 0.72 | 0.00 0.00 -0.01 | 0.04 0.03 | -2.84 -2.85", "C9 | 1.54 -5.37 -1.80 | 0.01 -0.01 0.01 | -0.05 0.01 | -2.82 -2.86"]}, "curves_in_HSE06": {"columns": "x | Q in u½Å | the cell's energy in eV above its own minimum, of Mg_Si–Mg_Si(0) | of Mg_Si–Mg_Si(-1). Brackets mark a point that the curve leaves out, as one charge's electrons are changing their state there or before it, and a dash one that wasn't obtained.", "points": ["-3.52 | -2.49 | 2.584 | (3.003)", "-2.57 | -1.81 | 1.393 | (1.772)", "-1.68 | -1.18 | 0.600 | (0.948)", "-0.82 | -0.58 | 0.144 | (0.463)", "0.00 | 0.00 | 0.000 | 0.219", "0.25 | 0.18 | 0.013 | 0.127", "0.50 | 0.35 | 0.051 | 0.058", "0.75 | 0.53 | 0.114 | 0.015", "1.00 | 0.71 | 0.199 | 0.000", "1.77 | 1.25 | (0.466) | 0.151", "2.53 | 1.79 | – | 0.614", "3.28 | 2.32 | – | 1.413", "4.05 | 2.86 | – | 2.615"]}, "host_crystal": {"primitive_cell_Å": ["3.0779 0.0000 0.0000", "-1.5390 2.6655 0.0000", "0.0000 0.0000 10.0772"], "supercell_matrix": [[0, 4, 0], [2, -1, -1], [-5, -2, 0]], "nearest_image_Å": 12.3, "means_over_directions_in_r²SCAN": {"optical_permittivity": 6.64, "static_permittivity": 10.0, "mean_longitudinal_optical_phonon_meV": 121}, "masses_of_one_band_and_valley_in_HSE06": {"electron": {"density_of_states": 0.35, "harmonic_mean": 0.34}, "hole": {"density_of_states": 1.6, "harmonic_mean": 0.68}}}, "notes_on_the_results": {"notes_with_values_in_HSE06_unless_they_name_another_method": ["In the search for starts Mg_Si–Mg_Si(0) had another spin within 0.1 eV, so its spin is undecided.", "In r²SCAN the search's lowest Mg_Si–Mg_Si(0) had a net spin of 4 μB, but that method's values here are at HSE06's spin.", "Mg_Si–Mg_Si(0) has opposed moments, and may be a broken-symmetry stand-in for its true spin state.", "This Mg_Si–Mg_Si(-1) lies 0.10 eV above the lowest that was found at that charge, and so is metastable. The level between the two charges' lowest states is at 0.66 eV from the valence band's edge.", "In HSE06, DD-r²SCAN, HISS and r²SCAN Mg_Si–Mg_Si(-1) changes its electronic state on the way to the conduction band, probably as its remaining hole hops to the carrier's atom. Its curve is extended from before that change."]}, "run_times": ["HSE06 relaxation and search for lower electronic states in our DFT code, 4 runs (160 atoms): 29 to 38 s each on one H100.", "HSE06 in our DFT code: both charges' relaxations, the points of both curves, and the searches for lower electronic states (160 atoms): 233 s on one H100.", "HSE06 relaxation of the perfect supercell, and band edges in the primitive cell, in our DFT code (160 atoms): 12 s on one H200.", "HSE06 electron–phonon couplings with the band edges in our DFT code (160 atoms): 123 s on one H100.", "DD-r²SCAN in our DFT code: both charges' relaxations, the points of both curves, and the searches for lower electronic states (160 atoms): 274 s on one H100.", "DD-r²SCAN relaxation of the perfect supercell, and band edges in the primitive cell, in our DFT code (160 atoms): 15 s on one H100.", "HISS in our DFT code: both charges' relaxations, the points of both curves, and the searches for lower electronic states (160 atoms): 267 s on one H100.", "HISS relaxation of the perfect supercell, and band edges in the primitive cell, in our DFT code (160 atoms): 33 s on one H200.", "r²SCAN in our DFT code: both charges' relaxations, the points of both curves, and the searches for lower electronic states (160 atoms): 1,408 s on 32 vCPUs (AMD EPYC 9755).", "r²SCAN relaxation of the perfect supercell, and band edges in the primitive cell, in our DFT code (160 atoms): 17 s on 32 vCPUs (AMD EPYC)."]}